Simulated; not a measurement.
{"formula": "Cs2UBr4F2", "space_group": "C2/m", "property": "refractive index and optical absorption", "method": {"name": "r²SCAN+U by independent particles, moved to HSE06's gap, without excitons, local fields, phonons or spin–orbit coupling", "program": "dft", "known_error": "We have no test on magnets, and in our tests on 54 other crystals with direct gaps over 1.2 eV, it missed the refractive index measured below the gap by 3% on average."}, "notes": ["In a magnet one shift for all transitions is crude, and those within an ion's own shell, which colour many such crystals, are missing. With uranium, spin–orbit coupling could lower the edge by anything from almost nothing to about 1.2 eV, and no value from this spectrum is corrected for that. If p, d or f levels of uranium form a band edge, spin–orbit coupling mixes them, which can brighten a weak or forbidden transition, though not one that parity forbids, and can shrink the spread between polarisations. r²SCAN+U misplaces the f levels of uranium, so the transitions from or to them are unreliable.", "Spin–orbit coupling, which is left out, splits a partly filled f shell, and may change the gap and this spectrum markedly.", "The onsets share the error of HSE06's gap. We have no test on such magnets, and in our tests on four magnetic dioxides of actinides HSE06 missed the measured gap by 0.3 eV on average.", "Coordinates of k are in the reciprocal axes of the conventional cell.", "The remaining notes are on the crystal's structure and ground state.", "The ground state's moments on uranium are the spins alone, without the orbital moments that spin–orbit coupling brings. The real moments on uranium, and their order, may be quite different, or they may vanish.", "In our tests on UO₂, CeO₂ and CeF₃, the gap in r²SCAN+U was about 1 to 3 eV too narrow (against the measured gaps in Chen and Kaltsoyannis, J. Phys. Chem. C 126, 11426, 2022; Lukens et al., Chemical Science, 2023; and Itoh et al., Journal of Luminescence, 2009).", "With spin–orbit coupling a gap in r²SCAN+U is usually too narrow, so it needn't be nearer the real one than the gap without.", "r²SCAN+U can choose the wrong magnetic order, or give one to a crystal that really has none."], "caution": "The crystal's structure or ground state is in some doubt; see the notes after the results.", "values": {"refractive_index_at_long_wavelengths": 1.68, "electronic_permittivity": 2.84, "refractive_index_at_589_nm": 1.71, "refractive_index_at_589_nm_by_polarisation": {"at 48° from c": 1.64, "at 36° from a": 1.74, "along b": 1.75}, "birefringence_at_long_wavelengths": 0.093, "birefringence_at_589_nm": 0.105, "abbe_number": 38, "onset_of_direct_absorption_at_1_per_μm_eV": 4.77, "onset_above_band_gap_eV": 1.3, "onset_of_direct_absorption_at_10_per_μm_eV": 5.36, "direct_absorption_at_589_nm_per_μm": 0, "efficiency_of_an_ideal_solar_cell_0.5_μm_thick_by_direct_absorption_percent": 0.0}, "structure": {"cell": {"a": 12.526, "b": 8.203, "c": 6.13, "beta": 101.59}, "sites": [["Cs", "4i", 0.3325, 0, 0.6748], ["U", "2a", 0, 0, 0], ["Br", "8j", 0.1026, 0.252, 0.7958], ["F", "4i", 0.1339, 0, 0.2626]], "relaxed_in": "r²SCAN+U (U = 1 eV on uranium)", "starting_structure": "a calculated one, made by putting other elements into a structure from the Materials Project or the Crystallography Open Database and relaxing it with the learned potential PET-OMat"}, "ground_state": {"method": "r²SCAN+U", "program": "dft", "energy_above_hull_meV_per_atom": 25, "magnetic_order": "ferromagnetic", "kind_of_order_is_decided_in_this_method": false}, "notes_on_the_results": {"notes": ["Every transition is moved up by 1.37 eV, which makes the least direct gap 3.52 eV, as in HSE06. The band gap in HSE06 is 3.47 eV, and without phonons nothing is absorbed between the two.", "The transition across r²SCAN+U's least direct gap, at the zone-boundary point k = (0, 0, 0.5), is forbidden or nearly so: its Kane energy 2|p|²/m is under 0.01 eV. No transition at that point up to 3.0 eV higher has a mean Kane energy of 1 eV.", "Direct absorption that is under 1 per μm, but can still matter in a thick piece, begins at the least direct gap of 3.52 eV.", "Some polarisation reaches 1 per μm at 4.12 eV, and each has done so by 4.86 eV. But they don't all reach it at once until 5.23 eV.", "Up to 11 eV, the mean ε₂, smoothed by 0.1 eV, has peaks of 0.93 at 5.6 eV, 1.3 at 6.5 eV, 2.1 at 7.3 eV and 4.8 at 9.4 eV.", "The remaining notes are on the crystal's structure and ground state.", "The magnetic order is undecided, since the lowest states are too close to rank with confidence.", "The gap depends on the order: in r²SCAN+U and on the same k-points, another state, with opposed spins and no net moment, has a gap that is 0.07 eV wider."]}, "run_times": {"this_property": ["HSE06 single point with band energies, 2 runs (9 atoms, 36 k-points, bands at 3 k-points, spin-polarised): 3.1 to 7.6 min each on 16 vCPUs.", "PBEsol+U single point, 2 runs (9 atoms, 9 k-points, spin-polarised): 11 to 60 s each on 4 vCPUs (Intel Xeon).", "PBEsol+U search for the lowest filling of the orbitals (9 atoms, 9 k-points, spin-polarised, light settings): 87 s on 4 vCPUs (Intel Xeon).", "r²SCAN+U single point with independent-particle optics, 2 runs (9 atoms, 144 k-points, spin-polarised): 47 s (1 k-point for the optics, 31 empty bands) and 9.7 min (66 empty bands, k·p interpolation between the k-points) on 16 vCPUs (Intel Xeon).", "Together these used 5.8 vCPU-hours."]}}